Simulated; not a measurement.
{"fragment": "C", "formula": "C", "face": "NiAl(100)", "about": "Part of a network of reactions for the thermal atomic layer deposition of NiAl on itself. The slab was cut from the crystal at rev-vdW-DF2's lattice (a = 2.881 Å), and is 8.6 Å thick, with its lowest 57% of atoms held and Al outermost. In rev-vdW-DF2 its surface energy is 26% above that of the lowest face that was tried, (110), at chemical potentials midway between those of the film's equilibria with its two neighbouring solids. In rev-vdW-DF2's tests of this slab with Cl, CO and an adatom, a finer k-mesh than the energies' moved an energy of adsorption by up to 0.02 eV (1.4%), a wider cell (where the site was the same) by 0.007 eV (0.4%), and more held layers by 0.03 eV (1.9%), where the percentages are of those energies' mean size.", "method": "Plane-wave PAW DFT. rev-vdW-DF2 made the structures and vibrations, from starts that learned potentials proposed, and r²SCAN+rVV10, optB88-vdW and RPBE are single points on those structures. optB88-vdW is close kin to rev-vdW-DF2, so their agreement shows little, and RPBE has no dispersion, so it binds large fragments too weakly. A star marks what is adsorbed. Each fragment is alone in its cell on a clean face, where a film that grows is crowded and rough. Energies are electronic, with no zero-point energy unless they say so. The slab is Al48Ni36, with its lowest 48 atoms held, in a cell of 1.00 nm² by 22.5 Å, with a dipole correction. Its k-mesh is 2×2 shifted for structures and 3×3 shifted for energies, which are extrapolated from a Gaussian smearing of 0.2 eV. Each energy had a search for lower electronic states. rev-vdW-DF2's also tested for a magnet, and the other methods have spin only where it found one. Free molecules and solids were relaxed in rev-vdW-DF2 too, in cells and meshes of their own, and each method has one cutoff for them and the slab. Atoms count as bonded within 1.22 times the sum of their covalent radii plus 0.1 Å, and hollows of different stacking aren't told apart. Wavenumbers are with the slab held still, so by the reduced mass the stretch of a bond to one of its atoms is too low, by up to about half where that atom is much the lighter.", "search": "The learned potential PET-MAD relaxed 32 starts, which were made by docking it at random sites. Another learned potential relaxed 48 more starts. DFT relaxed 1 of the proposed structures.", "known_errors": ["Against 9 binding energies of H, O and small molecules on Ru, Rh and Ir, derived from measurements, the mean absolute error was 0.33 eV (29% of the mean size) in rev-vdW-DF2, 0.49 (43%) in r²SCAN+rVV10, 0.33 (29%) in optB88-vdW and 0.29 (25%) in RPBE. In rev-vdW-DF2, all of them were too strong. RPBE's error is mostly that of NH₃ and two alkanes, which it binds too weakly or not at all. In rev-vdW-DF2, 7 differences between them of over 0.2 eV (0.61 on average) were 25% off, and 100% had the right sign. So rev-vdW-DF2 missed our pass mark (0.2 eV and 25%, with differences under 50% off and 85% right in sign). Trends between faces are barely tested. No measured case had a halogen, a precursor or a large ligand, or was on Mo or a compound.", "A random 75 early fragments were searched again, about three times as hard and from another seed. In rev-vdW-DF2 that found a state over 0.1 eV lower (3% of a mean formation energy) in 6 of them, by at most 0.8 eV. The larger ones among them had had about 50 to 65 starts on PET-MAD, where later ones have 112."], "formation_energy_eV": {"reaction": "CH4(g) → C* + 2 H2(g)", "rev-vdW-DF2": 1.03, "r²SCAN+rVV10": 1.08, "optB88-vdW": 0.96, "RPBE": 1.34, "range": "0.38 eV, 34% of their mean size (0.12 eV without RPBE)", "signs": "agree"}, "in_rev-vdW-DF2": {"bonded": "C to 4 Al and 1 Ni", "bonds_to_the_slab_Å": {"C1–Al(s)": [2.02, 2.02, 2.02, 2.02], "C1–Ni(s)": [2.21]}, "bader_charge_e": -2.65, "work_function_eV": {"clean": 4.22, "with_it": 4.24}, "d_band_centre_of_the_bonded_atoms_when_clean_eV": -1.98, "largest_move_of_a_slab_atom_Å": 0.29, "wavenumbers_cm-1": "400 572 573", "structure_Å": "C1 0.00 0.00 0.54; Ni(s) 0.00 0.00 -1.66; Al(s) -0.38 1.90 -0.02; Al(s) 1.90 0.38 -0.02; Al(s) -1.90 -0.38 -0.02; Al(s) 0.38 -1.90 -0.02"}, "run_times": ["a search for a fragment's poses with the learned potential PET-MAD (85 atoms): 97 s on 16 vCPUs (Intel Xeon).", "relaxations with a learned potential, and not DFT (85 atoms): 3 s on one shared H100.", "rev-vdW-DF2 relaxation of a slab, 2 runs (84 to 85 atoms): 53 to 87 s each on 16 vCPUs (Intel Xeon).", "rev-vdW-DF2 single point on a slab, with a search for lower electronic states, 3 runs (84 to 85 atoms): 33 to 269 s each on 16 vCPUs (AMD EPYC, Intel Xeon).", "r²SCAN+rVV10 single point on a slab, with a search for lower electronic states, 2 runs (84 to 85 atoms): 99 to 131 s each on 16 vCPUs (AMD EPYC).", "optB88-vdW single point on a slab, with a search for lower electronic states, 2 runs (84 to 85 atoms): 23 to 44 s each on 16 vCPUs (AMD EPYC).", "RPBE single point on a slab, with a search for lower electronic states, 2 runs (84 to 85 atoms): 25 to 32 s each on 16 vCPUs (AMD EPYC).", "rev-vdW-DF2 force constants of an adsorbate by finite differences in the DFT code (85 atoms): 84 s on 16 vCPUs (AMD EPYC)."]}